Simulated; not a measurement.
{"formula": "WO3", "space_group": "P2_12_12_1", "property": "band gap", "method": {"name": "HSE06, without phonons or spin–orbit coupling, but for the values that name the coupling", "program": "dft", "known_error": "In our tests on 25 oxides of early transition metals to which it gave 2 to 4 eV, HSE06 missed the measured gap, mostly an edge of absorption, by 0.4 eV on average, and was usually too wide."}, "notes": ["HSE06's band edges were sought on its k-mesh, at points where the ground state's bands lie at or near their edges, and where its own levels pointed to a narrower gap. So a place that symmetry doesn't fix is usually taken from those bands, and is only rough.", "The change that spin–orbit coupling makes to the gap is from HSE06 made self-consistent with it.", "Coordinates of k are in the reciprocal axes of the conventional cell."], "structure": {"cell": {"a": 5.196, "b": 5.287, "c": 7.736}, "sites": [["W", "4a", 0.2348, 0.0028, 0.0361], ["O", "4a", 0.0364, 0.2873, 0.0329], ["O", "4a", 0.0306, 0.2789, 0.467], ["O", "4a", 0.1845, 0.0078, 0.7559]], "relaxed_in": "r²SCAN", "starting_structure": "a calculated one from the Alexandria database"}, "values": {"band_gap_eV": 3.11, "gap_type": "direct", "valence_top_at": "near k = (0, 0, 0.17)", "conduction_bottom_at": "near k = (0, 0, 0.17)", "least_direct_gap_eV": 3.11, "band_gap_with_spin_orbit_eV": 3.08, "least_direct_gap_with_spin_orbit_eV": 3.08}, "measured": ["Measured on WO3 (monoclinic): band gap 2.6 eV (approximate value).", "Measured on WO3 (γ, monoclinic I): band gap 2.6 eV (298 K).", "Measured on WO3 (P21/c): band gap 2.8 eV (n-type).", "Measured on WO3 (P21/c): smallest direct gap 3.5 eV (direct optical gap, photoelectrochemical)."], "ground_state": {"method": "r²SCAN", "program": "dft", "energy_above_hull_meV_per_atom": 0, "band_gap_eV": 2.23, "band_gap_with_spin_orbit_eV": 2.18, "magnetic_order": "none"}, "notes_on_the_results": {"notes": ["The conduction bands are as low at Γ, to within 0.01 eV."]}, "run_times": {"this_property": ["HSE06 single point with band energies, 2 runs (16 atoms): 17 s (24 k-points, bands at 2 k-points) and 28 s (54 k-points, bands at 8 k-points) on 16 vCPUs (AMD EPYC).", "HSE06+SOC single point with band energies (16 atoms, 24 k-points, bands at 2 k-points): 2.2 min on 16 vCPUs (AMD EPYC).", "Together these used 48 vCPU-minutes."]}}